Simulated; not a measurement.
{"formula": "Zr3MnPd12", "space_group": "P4/mmm", "property": "orbital make-up of the electronic states", "method": {"name": "r²SCAN, with Löwdin's projections of the states", "program": "our DFT code", "known_error": "In our tests on 61 crystals, our DFT code and VASP agreed within 0.05 eV on a centre and 1 point on a share nine times in ten, but another choice of orbitals often changes a share by 10 to 60% of itself, and typically moves a centre by 0.1 eV, or by 0.3 for an early metal's d and 0.7 for a metal's p."}, "notes": ["Our DFT code projects the states on free atoms' orbitals, made orthogonal by Löwdin's method, and our own script averages over energy, so counts and shares are approximate.", "A shell's centre is the mean energy of the middle 80% of its filled states, over all its element's atoms, and its marks are the means around their 10% and 90% points. Its count includes its share of the bonds, so a formally empty shell has one too.", "Energies are from the Fermi level, and states are counted down to −12 eV, or −17 for Zr 4d. A shell may have gaps between its marks, so its centre is a mean and needn't be a level. Weight in a distant band can pull a mark far out, and the centre too.", "Densities of states are of both spins, and are converged to about 5%, except beside narrow peaks and in dips. Those at the Fermi level are averaged over about 0.1 eV, so beside a steep edge they take in its tail.", "The rest of the states lies in shells that aren't named, such as most elements' outer s, or in no orbital, as between the atoms. Most metals' empty p shells aren't projected on, so their neighbours' counts and shares take in part of that weight.", "The remaining notes are on the crystal's structure and ground state.", "r²SCAN can give a metal moments that are too large, or that the real one lacks, and can choose the wrong order."], "caution": "The crystal's structure or ground state is in some doubt; see the notes after the results.", "structure": {"cell": {"a": 3.981, "c": 15.883}, "sites": [["Zr", "1a", 0, 0, 0], ["Zr", "2g", 0, 0, 0.2569], ["Mn", "1b", 0, 0, 0.5], ["Pd", "1c", 0.5, 0.5, 0], ["Pd", "1d", 0.5, 0.5, 0.5], ["Pd", "2h", 0.5, 0.5, 0.2505], ["Pd", "4i", 0, 0.5, 0.1253], ["Pd", "4i", 0, 0.5, 0.3766]], "relaxed_in": "r²SCAN", "starting_structure": "a calculated one from the Alexandria database"}, "values": {"filled_shells": {"Zr 4d": {"electrons_per_atom": 2.8, "centre_eV": -3.21, "lower_mark_eV": -5.2, "upper_mark_eV": -0.7}, "Mn 3d": {"electrons_per_atom": 5.4, "centre_eV": -3.0, "lower_mark_eV": -4.6, "upper_mark_eV": -1.3}, "Pd 4d": {"electrons_per_atom": 9.3, "centre_eV": -3.08, "lower_mark_eV": -4.9, "upper_mark_eV": -1.2}}, "states_at_the_fermi_level_per_eV_per_atom": 0.18, "mean_states_per_eV_per_atom_in_ranges_from_the_fermi_level": {"−1.5 to 0 eV": 0.87, "−0.3 to 0 eV": 0.39, "0 to 0.3 eV": 0.15, "0 to 1.5 eV": 0.36}, "shares_at_the_fermi_level_percent": {"Pd 4d": 31, "Zr 4d": 24, "Mn 3d": 5, "the rest": 39}, "states_at_the_fermi_level_per_eV_per_atom_of_its_element": {"Zr 4d": 0.24, "Mn 3d": 0.14, "Pd 4d": 0.075}}, "ground_state": {"method": "r²SCAN", "program": "our DFT code", "energy_above_hull_meV_per_atom": 0, "magnetic_order": "antiferromagnetic", "kind_of_order_is_decided_in_this_method": false}, "notes_on_the_results": {"notes": ["Within 1.5 eV of the Fermi level the density of states, per eV and atom and averaged over about 0.1 eV, is highest (1.69) at the upper end of that range. Within 1.5 eV of the Fermi level it is lowest (0.048) at +0.85 eV.", "The remaining notes are on the crystal's structure and ground state.", "The magnetic order is undecided, since the lowest states are too close to rank with confidence."]}, "run_times": {"this_property": ["Our DFT code, r²SCAN single point with density of states (32 atoms, 243 k-points, 867-point k-mesh for the density of states, spin-polarised): 4.0 min on 16 vCPUs (Intel Xeon)."]}}